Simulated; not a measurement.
{"formula": "Zr3Be2B4", "space_group": "C2/m", "property": "Bader charges", "method": {"name": "r²SCAN, with Bader's analysis of the density", "program": "our DFT code", "known_error": "In our tests on over 100 crystals, our DFT code's and VASP's mean charges of an element differed by 0.01 e in the median, and by about 0.3 e at most, in perchlorates, where our DFT code's match a calculation with all the electrons."}, "notes": ["Sites are numbered by element in the order of the structure's list, and are given only where an element's atoms differ by 0.05 e or more.", "A Bader charge is not an oxidation state: in a salt it's usually smaller, and in an alloy it also counts how the atoms share the space.", "Our own script averages the atoms' charges, and gives any maximum of the density on a bond between two like atoms of a non-metal or metalloid to those atoms.", "Electrons between the atoms, as in an electride, count as an atom's unless the density has a maximum there."], "structure": {"cell": {"a": 9.097, "b": 3.307, "c": 6.766, "beta": 98.17}, "sites": [["Zr", "2a", 0, 0, 0], ["Zr", "4i", 0.3356, 0, 0.3311], ["Be", "4i", 0.3883, 0, 0.7223], ["B", "4i", 0.0522, 0, 0.3977], ["B", "4i", 0.2759, 0, 0.9516]], "relaxed_in": "r²SCAN", "starting_structure": "a calculated one from the Alexandria database"}, "values": {"mean_charges_e": {"Zr": 1.63, "Be": 1.21, "B": -1.83}, "charges_of_unlike_sites_e": {"B1": -2.14, "B2": -1.51}, "mean_basin_volumes_Å3": {"Zr": 12.7, "Be": 3.3, "B": 14.0}}, "ground_state": {"method": "r²SCAN", "program": "our DFT code", "energy_above_hull_meV_per_atom": 12, "magnetic_order": "none"}, "run_times": {"this_property": ["Our DFT code, r²SCAN single point with Bader charges (9 atoms, 960 k-points): 10 s on 16 vCPUs (Intel Xeon)."]}}